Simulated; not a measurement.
{"material": "amorphous Lu₀.₆Sc₀.₄O₁.₅ on 4H-SiC", "family": "amorphous insulators on GaN and silicon carbide", "design": {"channel": "4H-SiC", "host": "Lu", "guest": "Sc", "share": 0.4, "nitrogen": 0}, "what": "one periodic stack of amorphous Lu₀.₆Sc₀.₄O₁.₅ and 4H-SiC(0001), with two interfaces", "formula": "Lu23Sc15C120H24O69Si120", "method": "Quenched from the melt with the learned potential PET-MAD, and partly relaxed in r²SCAN with the channel's inner planes held. The barriers use this stack's line-up, HSE06 edges for the channel, and dielectric-dependent PBE0 edges for the vibrating glass. The channel is two mirrored halves, whose backs are capped with hydrogen and face each other across a gap.", "check_against_measurements": {"summary": "Barriers for holes were compared with 18 photoemission values from three groups, mostly of simple oxides on GaN. A change of insulator within one group's values was 0.63 eV off, against 1.03 eV for predicting no change, but among the metal oxides alone it was hardly better than predicting no change. Barriers for electrons failed the same check (1.6 eV off, no better than no change), and oxynitrides, the interface's own dipole and the other properties are unchecked.", "properties": {"barrier for holes": {"bar": "missed, with an error in a change of 0.63 eV, where 0.5 was allowed and predicting no change gives 1.03", "least_change_taken_as_resolved": "0.65 eV"}}, "failed": {"barrier for electrons": "an error in a change of 1.63 eV, against a bar of 0.50 and 1.60 for predicting no change"}}, "known_limit": "Against 12 measured cases on GaN and SiC, ten of this method's conduction edges were within about 0.8 eV, as often high as low. MgO's was about 3 eV too low, and that of an oxide of Al and Ti 1.5 eV too high. So a change in the barrier for electrons between insulators was no better than predicting none.", "caveats": ["By our own rule, a cell is partly crystallised if its cations' strongest Bragg peak is over half a perfect crystal's. Glassy ones have 0.15 to 0.4 of it, and some lie between.", "The hybrid's gaps of these glasses can miss those of real films by about 2 eV either way. Silica's is 9.9 eV against a measured 8.9 (Afanas'ev and Stesmans, 2000), and MgO's barriers on GaN are 2.3 eV for holes and 0.1 for electrons, against a measured 1.2 and 2.8 (Supardan and colleagues, 2019)."], "quench_ps": 13.8, "partly_crystallised": false, "strongest_bragg_peak_of_the_cations": 0.222, "barriers_ev": {"electrons": 0.492, "holes": 2.135}, "r2scan_gap_at_one_k_point_ev": 2.725, "largest_force_left_ev_angstrom": 0.075, "structure_from_learned_potential": {"lattice_angstrom": [[9.228, 5.328, 0.0], [-9.228, 5.328, 0.0], [0.0, 0.0, 44.226]], "sites_fractional": [["Si", 0.9982, 0.4983, 0.6186], ["Si", 0.1617, 0.8288, 0.6202], ["Si", 0.992, 0.9943, 0.6209], ["Si", 0.1646, 0.3332, 0.6206], ["Si", 0.331, 0.6647, 0.6204], ["Si", 0.3233, 0.1576, 0.621], ["Si", 0.4955, 0.4964, 0.6199], ["Si", 0.6613, 0.8345, 0.6198], ["Si", 0.4954, 0.9976, 0.6204], ["Si", 0.6702, 0.334, 0.6193], ["Si", 0.8257, 0.6661, 0.6176], ["Si", 0.8304, 0.1634, 0.6186], ["C", 0.1652, 0.6651, 0.6057], ["C", 0.3286, 0.9962, 0.606], ["C", 0.1609, 0.1635, 0.6069], ["C", 0.3307, 0.4982, 0.6058], ["C", 0.4955, 0.8323, 0.6056], ["C", 0.4961, 0.3279, 0.6071], ["C", 0.6587, 0.6655, 0.6051], ["C", 0.8297, 0.997, 0.6052], ["C", 0.6633, 0.1641, 0.6057], ["C", 0.8324, 0.5009, 0.6046], ["C", 0.997, 0.8316, 0.6055], ["C", 0.9979, 0.3312, 0.6053], ["Si", 0.1667, 0.6667, 0.5628], ["Si", 0.3326, 0.9994, 0.563], ["Si", 0.1655, 0.1661, 0.5634], ["Si", 0.3329, 0.4998, 0.5629], ["Si", 0.4991, 0.8331, 0.5629], ["Si", 0.499, 0.332, 0.5633], ["Si", 0.6647, 0.6665, 0.5625], ["Si", 0.8329, 0.9993, 0.5627], ["Si", 0.6657, 0.166, 0.5628], ["Si", 0.8333, 0.5002, 0.5623], ["Si", 0.9999, 0.8334, 0.5628], ["Si", 0.9999, 0.3329, 0.5627], ["C", 0.1667, 0.5, 0.5486], ["C", 0.3333, 0.8333, 0.5486], ["C", 0.1667, 1.0, 0.5486], ["C", 0.3333, 0.3333, 0.5486], ["C", 0.5, 0.6667, 0.5486], ["C", 0.5, 0.1667, 0.5486], ["C", 0.6667, 0.5, 0.5486], ["C", 0.8333, 0.8333, 0.5486], ["C", 0.6667, 1.0, 0.5486], ["C", 0.8333, 0.3333, 0.5486], ["C", 0.0, 0.6667, 0.5486], ["C", 0.0, 0.1667, 0.5486], ["Si", 0.1667, 0.5, 0.5058], ["Si", 0.3333, 0.8333, 0.5058], ["Si", 0.1667, 1.0, 0.5058], ["Si", 0.3333, 0.3333, 0.5058], ["Si", 0.5, 0.6667, 0.5058], ["Si", 0.5, 0.1667, 0.5058], ["Si", 0.6667, 0.5, 0.5058], ["Si", 0.8333, 0.8333, 0.5058], ["Si", 0.6667, 1.0, 0.5058], ["Si", 0.8333, 0.3333, 0.5058], ["Si", 0.0, 0.6667, 0.5058], ["Si", 0.0, 0.1667, 0.5058], ["C", 0.1667, 0.6667, 0.4915], ["C", 0.3333, 0.0, 0.4915], ["C", 0.1667, 0.1667, 0.4915], ["C", 0.3333, 0.5, 0.4915], ["C", 0.5, 0.8333, 0.4915], ["C", 0.5, 0.3333, 0.4915], ["C", 0.6667, 0.6667, 0.4915], ["C", 0.8333, 0.0, 0.4915], ["C", 0.6667, 0.1667, 0.4915], ["C", 0.8333, 0.5, 0.4915], ["C", 0.0, 0.8333, 0.4915], ["C", 0.0, 0.3333, 0.4915], ["Si", 0.1667, 0.6667, 0.4488], ["Si", 0.3333, 0.0, 0.4488], ["Si", 0.1667, 0.1667, 0.4488], ["Si", 0.3333, 0.5, 0.4488], ["Si", 0.5, 0.8333, 0.4488], ["Si", 0.5, 0.3333, 0.4488], ["Si", 0.6667, 0.6667, 0.4488], ["Si", 0.8333, 0.0, 0.4488], ["Si", 0.6667, 0.1667, 0.4488], ["Si", 0.8333, 0.5, 0.4488], ["Si", 0.0, 0.8333, 0.4488], ["Si", 0.0, 0.3333, 0.4488], ["C", 1.0, 0.5, 0.4347], ["C", 0.1667, 0.8333, 0.4347], ["C", 0.0, 0.0, 0.4347], ["C", 0.1667, 0.3333, 0.4347], ["C", 0.3333, 0.6667, 0.4347], ["C", 0.3333, 0.1667, 0.4347], ["C", 0.5, 0.5, 0.4347], ["C", 0.6667, 0.8333, 0.4347], ["C", 0.5, 1.0, 0.4347], ["C", 0.6667, 0.3333, 0.4347], ["C", 0.8333, 0.6667, 0.4347], ["C", 0.8333, 0.1667, 0.4347], ["Si", 1.0, 0.5, 0.3919], ["Si", 0.1667, 0.8333, 0.3919], ["Si", 0.0, 0.0, 0.3919], ["Si", 0.1667, 0.3333, 0.3919], ["Si", 0.3333, 0.6667, 0.3919], ["Si", 0.3333, 0.1667, 0.3919], ["Si", 0.5, 0.5, 0.3919], ["Si", 0.6667, 0.8333, 0.3919], ["Si", 0.5, 1.0, 0.3919], ["Si", 0.6667, 0.3333, 0.3919], ["Si", 0.8333, 0.6667, 0.3919], ["Si", 0.8333, 0.1667, 0.3919], ["C", 0.1667, 0.6667, 0.3777], ["C", 0.3333, 0.0, 0.3777], ["C", 0.1667, 0.1667, 0.3777], ["C", 0.3333, 0.5, 0.3777], ["C", 0.5, 0.8333, 0.3777], ["C", 0.5, 0.3333, 0.3777], ["C", 0.6667, 0.6667, 0.3777], ["C", 0.8333, 0.0, 0.3777], ["C", 0.6667, 0.1667, 0.3777], ["C", 0.8333, 0.5, 0.3777], ["C", 0.0, 0.8333, 0.3777], ["C", 0.0, 0.3333, 0.3777], ["H", 0.1667, 0.6667, 0.3535], ["H", 0.3333, 0.0, 0.3535], ["H", 0.1667, 0.1667, 0.3535], ["H", 0.3333, 0.5, 0.3535], ["H", 0.5, 0.8333, 0.3535], ["H", 0.5, 0.3333, 0.3535], ["H", 0.6667, 0.6667, 0.3535], ["H", 0.8333, 0.0, 0.3535], ["H", 0.6667, 0.1667, 0.3535], ["H", 0.8333, 0.5, 0.3535], ["H", 0.0, 0.8333, 0.3535], ["H", 0.0, 0.3333, 0.3535], ["Si", 0.0024, 0.5011, 0.9999], ["Si", 0.1715, 0.8361, 0.0006], ["Si", 0.0032, 0.0086, 0.0005], ["Si", 0.1707, 0.3373, 0.0022], ["Si", 0.3339, 0.6667, 1.0], ["Si", 0.3336, 0.171, 0.9997], ["Si", 0.5035, 0.5047, 0.0], ["Si", 0.6701, 0.8394, 0.9972], ["Si", 0.5017, 0.007, 0.999], ["Si", 0.6664, 0.3419, 0.0009], ["Si", 0.838, 0.6726, 0.9993], ["Si", 0.833, 0.173, 0.999], ["C", 0.1687, 0.6679, 0.0145], ["C", 0.3361, 0.0042, 0.0142], ["C", 0.1686, 0.1701, 0.0153], ["C", 0.3374, 0.5043, 0.0149], ["C", 0.5021, 0.8379, 0.0124], ["C", 0.4998, 0.3376, 0.0148], ["C", 0.6709, 0.6732, 0.013], ["C", 0.8329, 0.0049, 0.0133], ["C", 0.6673, 0.1725, 0.0134], ["C", 0.8362, 0.5054, 0.0141], ["C", 0.0033, 0.8389, 0.0135], ["C", 0.0004, 0.3345, 0.0144], ["Si", 0.1671, 0.6667, 0.057], ["Si", 0.3341, 0.0007, 0.0568], ["Si", 0.167, 0.1669, 0.0574], ["Si", 0.3343, 0.5009, 0.0573], ["Si", 0.5005, 0.8343, 0.0561], ["Si", 0.4997, 0.334, 0.0571], ["Si", 0.6676, 0.6682, 0.0564], ["Si", 0.8328, 0.0007, 0.0565], ["Si", 0.6667, 0.1674, 0.0566], ["Si", 0.8339, 0.5012, 0.0569], ["Si", 0.0004, 0.8341, 0.0567], ["Si", 0.9995, 0.3331, 0.057], ["C", 0.1667, 0.5, 0.071], ["C", 0.3333, 0.8333, 0.071], ["C", 0.1667, 1.0, 0.071], ["C", 0.3333, 0.3333, 0.071], ["C", 0.5, 0.6667, 0.071], ["C", 0.5, 0.1667, 0.071], ["C", 0.6667, 0.5, 0.071], ["C", 0.8333, 0.8333, 0.071], ["C", 0.6667, 1.0, 0.071], ["C", 0.8333, 0.3333, 0.071], ["C", 0.0, 0.6667, 0.071], ["C", 0.0, 0.1667, 0.071], ["Si", 0.1667, 0.5, 0.1139], ["Si", 0.3333, 0.8333, 0.1139], ["Si", 0.1667, 1.0, 0.1139], ["Si", 0.3333, 0.3333, 0.1139], ["Si", 0.5, 0.6667, 0.1139], ["Si", 0.5, 0.1667, 0.1139], ["Si", 0.6667, 0.5, 0.1139], ["Si", 0.8333, 0.8333, 0.1139], ["Si", 0.6667, 1.0, 0.1139], ["Si", 0.8333, 0.3333, 0.1139], ["Si", 0.0, 0.6667, 0.1139], ["Si", 0.0, 0.1667, 0.1139], ["C", 0.1667, 0.6667, 0.1281], ["C", 0.3333, 0.0, 0.1281], ["C", 0.1667, 0.1667, 0.1281], ["C", 0.3333, 0.5, 0.1281], ["C", 0.5, 0.8333, 0.1281], ["C", 0.5, 0.3333, 0.1281], ["C", 0.6667, 0.6667, 0.1281], ["C", 0.8333, 0.0, 0.1281], ["C", 0.6667, 0.1667, 0.1281], ["C", 0.8333, 0.5, 0.1281], ["C", 0.0, 0.8333, 0.1281], ["C", 0.0, 0.3333, 0.1281], ["Si", 0.1667, 0.6667, 0.1708], ["Si", 0.3333, 0.0, 0.1708], ["Si", 0.1667, 0.1667, 0.1708], ["Si", 0.3333, 0.5, 0.1708], ["Si", 0.5, 0.8333, 0.1708], ["Si", 0.5, 0.3333, 0.1708], ["Si", 0.6667, 0.6667, 0.1708], ["Si", 0.8333, 0.0, 0.1708], ["Si", 0.6667, 0.1667, 0.1708], ["Si", 0.8333, 0.5, 0.1708], ["Si", 0.0, 0.8333, 0.1708], ["Si", 0.0, 0.3333, 0.1708], ["C", 1.0, 0.5, 0.1849], ["C", 0.1667, 0.8333, 0.1849], ["C", 0.0, 0.0, 0.1849], ["C", 0.1667, 0.3333, 0.1849], ["C", 0.3333, 0.6667, 0.1849], ["C", 0.3333, 0.1667, 0.1849], ["C", 0.5, 0.5, 0.1849], ["C", 0.6667, 0.8333, 0.1849], ["C", 0.5, 1.0, 0.1849], ["C", 0.6667, 0.3333, 0.1849], ["C", 0.8333, 0.6667, 0.1849], ["C", 0.8333, 0.1667, 0.1849], ["Si", 1.0, 0.5, 0.2277], ["Si", 0.1667, 0.8333, 0.2277], ["Si", 0.0, 0.0, 0.2277], ["Si", 0.1667, 0.3333, 0.2277], ["Si", 0.3333, 0.6667, 0.2277], ["Si", 0.3333, 0.1667, 0.2277], ["Si", 0.5, 0.5, 0.2277], ["Si", 0.6667, 0.8333, 0.2277], ["Si", 0.5, 1.0, 0.2277], ["Si", 0.6667, 0.3333, 0.2277], ["Si", 0.8333, 0.6667, 0.2277], ["Si", 0.8333, 0.1667, 0.2277], ["C", 0.1667, 0.6667, 0.242], ["C", 0.3333, 0.0, 0.242], ["C", 0.1667, 0.1667, 0.242], ["C", 0.3333, 0.5, 0.242], ["C", 0.5, 0.8333, 0.242], ["C", 0.5, 0.3333, 0.242], ["C", 0.6667, 0.6667, 0.242], ["C", 0.8333, 0.0, 0.242], ["C", 0.6667, 0.1667, 0.242], ["C", 0.8333, 0.5, 0.242], ["C", 0.0, 0.8333, 0.242], ["C", 0.0, 0.3333, 0.242], ["H", 0.1667, 0.6667, 0.2662], ["H", 0.3333, 0.0, 0.2662], ["H", 0.1667, 0.1667, 0.2662], ["H", 0.3333, 0.5, 0.2662], ["H", 0.5, 0.8333, 0.2662], ["H", 0.5, 0.3333, 0.2662], ["H", 0.6667, 0.6667, 0.2662], ["H", 0.8333, 0.0, 0.2662], ["H", 0.6667, 0.1667, 0.2662], ["H", 0.8333, 0.5, 0.2662], ["H", 0.0, 0.8333, 0.2662], ["H", 0.0, 0.3333, 0.2662], ["O", 0.9592, 0.4772, 0.7155], ["Lu", 0.5948, 0.6652, 0.8733], ["Lu", 0.9128, 0.4843, 0.8653], ["O", 0.6613, 0.3558, 0.9639], ["Sc", 0.2208, 0.6932, 0.8084], ["O", 0.6623, 0.8506, 0.657], ["O", 0.4976, 0.9339, 0.7158], ["O", 0.419, 0.8365, 0.7765], ["O", 0.3761, 0.3374, 0.78], ["Sc", 0.6651, 0.5188, 0.9319], ["O", 0.9099, 0.8328, 0.7856], ["O", 0.0049, 0.4993, 0.9635], ["O", 0.488, 0.4837, 0.6574], ["O", 0.9135, 0.3245, 0.7671], ["Sc", 0.4792, 0.8229, 0.9376], ["Lu", 0.0209, 0.6605, 0.9351], ["O", 0.2841, 0.3027, 0.847], ["Lu", 0.9854, 0.3245, 0.6851], ["O", 0.437, 0.6751, 0.9037], ["O", 0.5812, 0.1788, 0.761], ["O", 0.8281, 0.1593, 0.6557], ["Lu", 0.379, 0.4854, 0.8139], ["O", 0.5748, 0.5063, 0.8401], ["Lu", 0.7603, 0.7793, 0.6899], ["Sc", 0.7685, 0.3358, 0.7398], ["O", 0.996, 0.4939, 0.6557], ["O", 0.6721, 0.8465, 0.9596], ["O", 0.2146, 0.5048, 0.7896], ["O", 0.6772, 0.432, 0.7135], ["Lu", 0.9983, 0.3393, 0.811], ["O", 0.2432, 0.9148, 0.7158], ["Sc", 0.6379, 0.279, 0.8022], ["O", 0.9405, 0.7627, 0.7079], ["O", 0.3696, 0.8728, 0.9081], ["O", 0.5563, 0.6578, 0.7806], ["Sc", 0.8867, 0.878, 0.9298], ["Lu", 0.8852, 0.105, 0.7482], ["O", 0.0604, 0.0464, 0.7248], ["O", 0.9516, 0.1795, 0.8439], ["O", 0.7553, 0.7036, 0.9061], ["O", 0.7944, 0.1902, 0.7137], ["Lu", 0.7652, 0.6453, 0.8105], ["Lu", 0.0816, 0.8336, 0.866], ["O", 0.0934, 0.6496, 0.8919], ["Lu", 0.0532, 0.8453, 0.7517], ["O", 0.4893, 0.1817, 0.9054], ["Lu", 0.1242, 0.5254, 0.7476], ["Lu", 0.3062, 0.0125, 0.9315], ["O", 0.4975, 0.4601, 0.9026], ["O", 0.4191, 0.6852, 0.84], ["O", 0.2511, 0.0338, 0.7694], ["Sc", 0.0853, 0.1825, 0.8725], ["Sc", 0.1224, 0.9686, 0.6867], ["O", 0.3326, 0.6654, 0.6577], ["Lu", 0.2643, 0.14, 0.8106], ["Lu", 0.3371, 0.4763, 0.9312], ["O", 0.0009, 0.025, 0.9637], ["Sc", 0.2964, 0.7172, 0.8754], ["O", 0.5563, 0.6327, 0.7147], ["Lu", 0.5535, 0.4788, 0.7487], ["Lu", 0.3382, 0.5004, 0.6907], ["O", 0.102, 0.69, 0.7733], ["Lu", 0.6749, 0.2269, 0.9316], ["Sc", 0.2129, 0.2242, 0.746], ["O", 0.1788, 0.8305, 0.9639], ["O", 0.8064, 0.6665, 0.6539], ["O", 0.5053, 0.0155, 0.9609], ["O", 0.1457, 0.3305, 0.9062], ["O", 0.4929, 0.9906, 0.6579], ["O", 0.0772, 0.889, 0.913], ["O", 0.7278, 0.8126, 0.8365], ["O", 0.8306, 0.1844, 0.961], ["O", 0.8451, 0.6777, 0.9613], ["Lu", 0.4743, 0.3073, 0.8683], ["O", 0.163, 0.8279, 0.6577], ["O", 0.1676, 0.3456, 0.6578], ["Sc", 0.6686, 0.0199, 0.6861], ["O", 0.0687, 0.1699, 0.7839], ["O", 0.7117, 0.4678, 0.7783], ["O", 0.1037, 0.5295, 0.8398], ["O", 0.5097, 0.5079, 0.963], ["Sc", 0.4028, 0.9904, 0.7513], ["Sc", 0.0099, 0.201, 0.9392], ["O", 0.3816, 0.3353, 0.7165], ["O", 0.1778, 0.3397, 0.9655], ["O", 0.1336, 0.3459, 0.7227], ["O", 0.3111, 0.6568, 0.7184], ["O", 0.0934, 0.0179, 0.8448], ["O", 0.3099, 0.1418, 0.6586], ["O", 0.6883, 0.3479, 0.6562], ["O", 0.7564, 0.013, 0.7871], ["O", 0.8018, 0.3364, 0.8294], ["O", 0.7312, 0.9181, 0.7202], ["Lu", 0.5013, 0.3129, 0.6803], ["O", 0.338, 0.6568, 0.9626], ["Sc", 0.5186, 0.7749, 0.7385], ["Sc", 0.3243, 0.8217, 0.6866], ["Lu", 0.5759, 0.8379, 0.8077], ["O", 0.9292, 0.0528, 0.9059], ["O", 0.9799, 0.9772, 0.6579], ["O", 0.7915, 0.4369, 0.9092], ["O", 0.2562, 0.8332, 0.8431], ["Lu", 0.9143, 0.9956, 0.8154], ["Lu", 0.8703, 0.5561, 0.6841], ["O", 0.9022, 0.6573, 0.8463], ["O", 0.4661, 0.1868, 0.8284], ["O", 0.3284, 0.1675, 0.9636]]}, "structure_after_r2scan": {"lattice_angstrom": [[9.228, 5.328, 0.0], [-9.228, 5.328, 0.0], [0.0, 0.0, 44.226]], "sites_fractional": [["Si", 0.9992, 0.4973, 0.6186], ["Si", 0.1631, 0.8277, 0.6201], ["Si", 0.9932, 0.993, 0.6209], ["Si", 0.1659, 0.3319, 0.6205], ["Si", 0.3322, 0.6633, 0.6203], ["Si", 0.3242, 0.1563, 0.6207], ["Si", 0.497, 0.495, 0.6199], ["Si", 0.6629, 0.8335, 0.6198], ["Si", 0.4966, 0.9965, 0.6202], ["Si", 0.6714, 0.3328, 0.6192], ["Si", 0.8273, 0.6649, 0.6177], ["Si", 0.8316, 0.1624, 0.6185], ["C", 0.1662, 0.6639, 0.6057], ["C", 0.3299, 0.9954, 0.6059], ["C", 0.1618, 0.1626, 0.6068], ["C", 0.3321, 0.4972, 0.6058], ["C", 0.4967, 0.8312, 0.6056], ["C", 0.4971, 0.327, 0.6069], ["C", 0.6603, 0.6646, 0.6053], ["C", 0.831, 0.9962, 0.6052], ["C", 0.6645, 0.1632, 0.6056], ["C", 0.8334, 0.4999, 0.6046], ["C", 0.9981, 0.8305, 0.6055], ["C", 0.9989, 0.3303, 0.6053], ["Si", 0.1669, 0.6664, 0.5629], ["Si", 0.3328, 0.9991, 0.563], ["Si", 0.1655, 0.1657, 0.5634], ["Si", 0.3332, 0.4997, 0.563], ["Si", 0.4994, 0.8328, 0.5629], ["Si", 0.4991, 0.3317, 0.5633], ["Si", 0.6649, 0.6664, 0.5627], ["Si", 0.8332, 0.9991, 0.5627], ["Si", 0.6659, 0.1657, 0.5628], ["Si", 0.8336, 0.5, 0.5623], ["Si", 0.0001, 0.8331, 0.5629], ["Si", 0.0001, 0.3327, 0.5627], ["C", 0.1667, 0.5, 0.5486], ["C", 0.3333, 0.8333, 0.5486], ["C", 0.1667, 1.0, 0.5486], ["C", 0.3333, 0.3333, 0.5486], ["C", 0.5, 0.6667, 0.5486], ["C", 0.5, 0.1667, 0.5486], ["C", 0.6667, 0.5, 0.5486], ["C", 0.8333, 0.8333, 0.5486], ["C", 0.6667, 1.0, 0.5486], ["C", 0.8333, 0.3333, 0.5486], ["C", 0.0, 0.6667, 0.5486], ["C", 0.0, 0.1667, 0.5486], ["Si", 0.1667, 0.5, 0.5058], ["Si", 0.3333, 0.8333, 0.5058], ["Si", 0.1667, 1.0, 0.5058], ["Si", 0.3333, 0.3333, 0.5058], ["Si", 0.5, 0.6667, 0.5058], ["Si", 0.5, 0.1667, 0.5058], ["Si", 0.6667, 0.5, 0.5058], ["Si", 0.8333, 0.8333, 0.5058], ["Si", 0.6667, 1.0, 0.5058], ["Si", 0.8333, 0.3333, 0.5058], ["Si", 0.0, 0.6667, 0.5058], ["Si", 0.0, 0.1667, 0.5058], ["C", 0.1667, 0.6667, 0.4915], ["C", 0.3333, 0.0, 0.4915], ["C", 0.1667, 0.1667, 0.4915], ["C", 0.3333, 0.5, 0.4915], ["C", 0.5, 0.8333, 0.4915], ["C", 0.5, 0.3333, 0.4915], ["C", 0.6667, 0.6667, 0.4915], ["C", 0.8333, 0.0, 0.4915], ["C", 0.6667, 0.1667, 0.4915], ["C", 0.8333, 0.5, 0.4915], ["C", 0.0, 0.8333, 0.4915], ["C", 0.0, 0.3333, 0.4915], ["Si", 0.1667, 0.6667, 0.4488], ["Si", 0.3333, 0.0, 0.4488], ["Si", 0.1667, 0.1667, 0.4488], ["Si", 0.3333, 0.5, 0.4488], ["Si", 0.5, 0.8333, 0.4488], ["Si", 0.5, 0.3333, 0.4488], ["Si", 0.6667, 0.6667, 0.4488], ["Si", 0.8333, 0.0, 0.4488], ["Si", 0.6667, 0.1667, 0.4488], ["Si", 0.8333, 0.5, 0.4488], ["Si", 0.0, 0.8333, 0.4488], ["Si", 0.0, 0.3333, 0.4488], ["C", 1.0, 0.5, 0.4347], ["C", 0.1667, 0.8333, 0.4347], ["C", 0.0, 0.0, 0.4347], ["C", 0.1667, 0.3333, 0.4347], ["C", 0.3333, 0.6667, 0.4347], ["C", 0.3333, 0.1667, 0.4347], ["C", 0.5, 0.5, 0.4347], ["C", 0.6667, 0.8333, 0.4347], ["C", 0.5, 1.0, 0.4347], ["C", 0.6667, 0.3333, 0.4347], ["C", 0.8333, 0.6667, 0.4347], ["C", 0.8333, 0.1667, 0.4347], ["Si", 1.0, 0.5, 0.3919], ["Si", 0.1667, 0.8333, 0.3919], ["Si", 0.0, 0.0, 0.3919], ["Si", 0.1667, 0.3333, 0.3919], ["Si", 0.3333, 0.6667, 0.3919], ["Si", 0.3333, 0.1667, 0.3919], ["Si", 0.5, 0.5, 0.3919], ["Si", 0.6667, 0.8333, 0.3919], ["Si", 0.5, 1.0, 0.3919], ["Si", 0.6667, 0.3333, 0.3919], ["Si", 0.8333, 0.6667, 0.3919], ["Si", 0.8333, 0.1667, 0.3919], ["C", 0.1667, 0.6667, 0.3777], ["C", 0.3333, 0.0, 0.3777], ["C", 0.1667, 0.1667, 0.3777], ["C", 0.3333, 0.5, 0.3777], ["C", 0.5, 0.8333, 0.3777], ["C", 0.5, 0.3333, 0.3777], ["C", 0.6667, 0.6667, 0.3777], ["C", 0.8333, 0.0, 0.3777], ["C", 0.6667, 0.1667, 0.3777], ["C", 0.8333, 0.5, 0.3777], ["C", 0.0, 0.8333, 0.3777], ["C", 0.0, 0.3333, 0.3777], ["H", 0.1667, 0.6667, 0.3535], ["H", 0.3333, 0.0, 0.3535], ["H", 0.1667, 0.1667, 0.3535], ["H", 0.3333, 0.5, 0.3535], ["H", 0.5, 0.8333, 0.3535], ["H", 0.5, 0.3333, 0.3535], ["H", 0.6667, 0.6667, 0.3535], ["H", 0.8333, 0.0, 0.3535], ["H", 0.6667, 0.1667, 0.3535], ["H", 0.8333, 0.5, 0.3535], ["H", 0.0, 0.8333, 0.3535], ["H", 0.0, 0.3333, 0.3535], ["Si", 0.0023, 0.499, 0.0001], ["Si", 0.1715, 0.8341, 0.0007], ["Si", 0.0036, 0.0067, 0.0006], ["Si", 0.1708, 0.3357, 0.0021], ["Si", 0.3336, 0.6646, 0.9999], ["Si", 0.3335, 0.169, 0.9996], ["Si", 0.504, 0.5025, 0.0002], ["Si", 0.6709, 0.8372, 0.9974], ["Si", 0.5016, 0.0046, 0.9991], ["Si", 0.6666, 0.3398, 0.001], ["Si", 0.8382, 0.6705, 0.9995], ["Si", 0.8338, 0.1708, 0.9991], ["C", 0.1688, 0.6663, 0.0145], ["C", 0.3361, 0.0025, 0.014], ["C", 0.169, 0.1688, 0.0152], ["C", 0.3376, 0.5027, 0.0147], ["C", 0.5022, 0.836, 0.0123], ["C", 0.4999, 0.3355, 0.0147], ["C", 0.6711, 0.6712, 0.013], ["C", 0.8335, 0.0032, 0.0134], ["C", 0.6678, 0.1708, 0.0133], ["C", 0.8363, 0.5036, 0.0141], ["C", 0.0037, 0.8373, 0.0134], ["C", 0.001, 0.3332, 0.0145], ["Si", 0.1671, 0.6662, 0.0569], ["Si", 0.334, 0.0004, 0.0567], ["Si", 0.1671, 0.1666, 0.0573], ["Si", 0.3342, 0.5004, 0.0572], ["Si", 0.5004, 0.8337, 0.0561], ["Si", 0.4995, 0.3334, 0.057], ["Si", 0.6676, 0.6677, 0.0563], ["Si", 0.8329, 0.0004, 0.0564], ["Si", 0.6667, 0.167, 0.0566], ["Si", 0.8338, 0.5008, 0.0568], ["Si", 0.0004, 0.8338, 0.0566], ["Si", 0.9996, 0.3327, 0.057], ["C", 0.1667, 0.5, 0.071], ["C", 0.3333, 0.8333, 0.071], ["C", 0.1667, 1.0, 0.071], ["C", 0.3333, 0.3333, 0.071], ["C", 0.5, 0.6667, 0.071], ["C", 0.5, 0.1667, 0.071], ["C", 0.6667, 0.5, 0.071], ["C", 0.8333, 0.8333, 0.071], ["C", 0.6667, 1.0, 0.071], ["C", 0.8333, 0.3333, 0.071], ["C", 0.0, 0.6667, 0.071], ["C", 0.0, 0.1667, 0.071], ["Si", 0.1667, 0.5, 0.1139], ["Si", 0.3333, 0.8333, 0.1139], ["Si", 0.1667, 1.0, 0.1139], ["Si", 0.3333, 0.3333, 0.1139], ["Si", 0.5, 0.6667, 0.1139], ["Si", 0.5, 0.1667, 0.1139], ["Si", 0.6667, 0.5, 0.1139], ["Si", 0.8333, 0.8333, 0.1139], ["Si", 0.6667, 1.0, 0.1139], ["Si", 0.8333, 0.3333, 0.1139], ["Si", 0.0, 0.6667, 0.1139], ["Si", 0.0, 0.1667, 0.1139], ["C", 0.1667, 0.6667, 0.1281], ["C", 0.3333, 0.0, 0.1281], ["C", 0.1667, 0.1667, 0.1281], ["C", 0.3333, 0.5, 0.1281], ["C", 0.5, 0.8333, 0.1281], ["C", 0.5, 0.3333, 0.1281], ["C", 0.6667, 0.6667, 0.1281], ["C", 0.8333, 0.0, 0.1281], ["C", 0.6667, 0.1667, 0.1281], ["C", 0.8333, 0.5, 0.1281], ["C", 0.0, 0.8333, 0.1281], ["C", 0.0, 0.3333, 0.1281], ["Si", 0.1667, 0.6667, 0.1708], ["Si", 0.3333, 0.0, 0.1708], ["Si", 0.1667, 0.1667, 0.1708], ["Si", 0.3333, 0.5, 0.1708], ["Si", 0.5, 0.8333, 0.1708], ["Si", 0.5, 0.3333, 0.1708], ["Si", 0.6667, 0.6667, 0.1708], ["Si", 0.8333, 0.0, 0.1708], ["Si", 0.6667, 0.1667, 0.1708], ["Si", 0.8333, 0.5, 0.1708], ["Si", 0.0, 0.8333, 0.1708], ["Si", 0.0, 0.3333, 0.1708], ["C", 1.0, 0.5, 0.1849], ["C", 0.1667, 0.8333, 0.1849], ["C", 0.0, 0.0, 0.1849], ["C", 0.1667, 0.3333, 0.1849], ["C", 0.3333, 0.6667, 0.1849], ["C", 0.3333, 0.1667, 0.1849], ["C", 0.5, 0.5, 0.1849], ["C", 0.6667, 0.8333, 0.1849], ["C", 0.5, 1.0, 0.1849], ["C", 0.6667, 0.3333, 0.1849], ["C", 0.8333, 0.6667, 0.1849], ["C", 0.8333, 0.1667, 0.1849], ["Si", 1.0, 0.5, 0.2277], ["Si", 0.1667, 0.8333, 0.2277], ["Si", 0.0, 0.0, 0.2277], ["Si", 0.1667, 0.3333, 0.2277], ["Si", 0.3333, 0.6667, 0.2277], ["Si", 0.3333, 0.1667, 0.2277], ["Si", 0.5, 0.5, 0.2277], ["Si", 0.6667, 0.8333, 0.2277], ["Si", 0.5, 1.0, 0.2277], ["Si", 0.6667, 0.3333, 0.2277], ["Si", 0.8333, 0.6667, 0.2277], ["Si", 0.8333, 0.1667, 0.2277], ["C", 0.1667, 0.6667, 0.242], ["C", 0.3333, 0.0, 0.242], ["C", 0.1667, 0.1667, 0.242], ["C", 0.3333, 0.5, 0.242], ["C", 0.5, 0.8333, 0.242], ["C", 0.5, 0.3333, 0.242], ["C", 0.6667, 0.6667, 0.242], ["C", 0.8333, 0.0, 0.242], ["C", 0.6667, 0.1667, 0.242], ["C", 0.8333, 0.5, 0.242], ["C", 0.0, 0.8333, 0.242], ["C", 0.0, 0.3333, 0.242], ["H", 0.1667, 0.6667, 0.2662], ["H", 0.3333, 0.0, 0.2662], ["H", 0.1667, 0.1667, 0.2662], ["H", 0.3333, 0.5, 0.2662], ["H", 0.5, 0.8333, 0.2662], ["H", 0.5, 0.3333, 0.2662], ["H", 0.6667, 0.6667, 0.2662], ["H", 0.8333, 0.0, 0.2662], ["H", 0.6667, 0.1667, 0.2662], ["H", 0.8333, 0.5, 0.2662], ["H", 0.0, 0.8333, 0.2662], ["H", 0.0, 0.3333, 0.2662], ["O", 0.964, 0.4749, 0.7158], ["Lu", 0.5992, 0.6598, 0.8736], ["Lu", 0.9167, 0.4759, 0.8656], ["O", 0.6622, 0.3525, 0.9639], ["Sc", 0.2268, 0.6868, 0.8087], ["O", 0.6646, 0.8481, 0.6571], ["O", 0.501, 0.9298, 0.7153], ["O", 0.4257, 0.8301, 0.7761], ["O", 0.3808, 0.3303, 0.7803], ["Sc", 0.6668, 0.5142, 0.9326], ["O", 0.9166, 0.8246, 0.7859], ["O", 0.0042, 0.4961, 0.9636], ["O", 0.49, 0.4803, 0.6575], ["O", 0.9185, 0.3197, 0.7673], ["Sc", 0.483, 0.8198, 0.938], ["Lu", 0.0213, 0.6562, 0.9354], ["O", 0.289, 0.2942, 0.8473], ["Lu", 0.9884, 0.3225, 0.6847], ["O", 0.4425, 0.6723, 0.9039], ["O", 0.586, 0.1711, 0.7609], ["O", 0.8309, 0.1585, 0.6555], ["Lu", 0.3832, 0.4773, 0.8145], ["O", 0.5807, 0.5006, 0.8403], ["Lu", 0.7643, 0.7771, 0.6898], ["Sc", 0.7733, 0.3315, 0.7403], ["O", 0.9971, 0.4919, 0.6557], ["O", 0.6734, 0.8425, 0.9597], ["O", 0.2205, 0.499, 0.7897], ["O", 0.679, 0.4248, 0.7139], ["Lu", 0.0044, 0.3315, 0.8112], ["O", 0.2496, 0.9157, 0.7152], ["Sc", 0.6438, 0.2695, 0.8022], ["O", 0.9436, 0.7578, 0.7078], ["O", 0.3729, 0.8689, 0.908], ["O", 0.5625, 0.6482, 0.7811], ["Sc", 0.8885, 0.8741, 0.93], ["Lu", 0.8903, 0.1015, 0.7479], ["O", 0.064, 0.0418, 0.7252], ["O", 0.9567, 0.1713, 0.844], ["O", 0.7597, 0.6987, 0.9061], ["O", 0.7981, 0.187, 0.7135], ["Lu", 0.7702, 0.6367, 0.8105], ["Lu", 0.0839, 0.8248, 0.866], ["O", 0.0974, 0.6416, 0.8924], ["Lu", 0.0584, 0.8396, 0.7513], ["O", 0.4914, 0.1756, 0.9056], ["Lu", 0.1297, 0.5205, 0.7476], ["Lu", 0.3084, 0.0078, 0.9319], ["O", 0.5005, 0.455, 0.9027], ["O", 0.4232, 0.6795, 0.8399], ["O", 0.2552, 0.0273, 0.7693], ["Sc", 0.0884, 0.1718, 0.8729], ["Sc", 0.1263, 0.9672, 0.6863], ["O", 0.3347, 0.6624, 0.6576], ["Lu", 0.2704, 0.1321, 0.8107], ["Lu", 0.3399, 0.4727, 0.9316], ["O", 0.0016, 0.0217, 0.9636], ["Sc", 0.3011, 0.7121, 0.8758], ["O", 0.561, 0.629, 0.7149], ["Lu", 0.5574, 0.4733, 0.7489], ["Lu", 0.3411, 0.4969, 0.6905], ["O", 0.1123, 0.6881, 0.7729], ["Lu", 0.677, 0.222, 0.9323], ["Sc", 0.2168, 0.2203, 0.7462], ["O", 0.179, 0.8266, 0.9638], ["O", 0.8098, 0.6634, 0.6541], ["O", 0.5049, 0.011, 0.9608], ["O", 0.1522, 0.3214, 0.9061], ["O", 0.4951, 0.9905, 0.6578], ["O", 0.0806, 0.8869, 0.9126], ["O", 0.7344, 0.8063, 0.8366], ["O", 0.8321, 0.1798, 0.9611], ["O", 0.8463, 0.6748, 0.9613], ["Lu", 0.4808, 0.3026, 0.8686], ["O", 0.1661, 0.8267, 0.6575], ["O", 0.1696, 0.3436, 0.6577], ["Sc", 0.6716, 0.018, 0.6854], ["O", 0.0734, 0.1655, 0.7841], ["O", 0.7155, 0.459, 0.7784], ["O", 0.1089, 0.5217, 0.84], ["O", 0.5114, 0.5056, 0.963], ["Sc", 0.4067, 0.9846, 0.7511], ["Sc", 0.0118, 0.1964, 0.9394], ["O", 0.3846, 0.3313, 0.7168], ["O", 0.1777, 0.3378, 0.9654], ["O", 0.1379, 0.3416, 0.7223], ["O", 0.3155, 0.654, 0.7183], ["O", 0.0982, 0.0095, 0.8446], ["O", 0.3111, 0.1399, 0.6584], ["O", 0.6891, 0.3453, 0.6561], ["O", 0.7611, 0.0054, 0.7868], ["O", 0.8066, 0.3266, 0.8297], ["O", 0.7353, 0.9167, 0.7198], ["Lu", 0.5021, 0.3081, 0.6802], ["O", 0.3387, 0.6542, 0.9623], ["Sc", 0.5237, 0.7731, 0.7381], ["Sc", 0.3272, 0.8193, 0.686], ["Lu", 0.5814, 0.8278, 0.8073], ["O", 0.9274, 0.0475, 0.906], ["O", 0.9821, 0.9753, 0.658], ["O", 0.7915, 0.4313, 0.9089], ["O", 0.2595, 0.8265, 0.8432], ["Lu", 0.9194, 0.9882, 0.8152], ["Lu", 0.8695, 0.5492, 0.6843], ["O", 0.9057, 0.6476, 0.8463], ["O", 0.473, 0.1815, 0.8284], ["O", 0.3288, 0.1643, 0.9632]]}, "definitions": "The barrier for holes is the channel's valence edge less the insulator's, and that for electrons is the insulator's conduction edge less the channel's. By our own rule, the glass's valence edge passes over one filled level for every 20 anions, which in oxides usually puts it 0.2 to 0.7 eV under the highest, and with nitrogen can put it further. Its conduction edge passes over up to as many empty levels that are spread over fewer than ten atoms.", "run_times": ["r²SCAN and HSE06 on the channel's crystal (8 atoms): 8 s on 16 vCPUs (Intel Xeon).", "melt, quench and vibrations of the glass with PET-MAD, 6 runs (100 atoms): 1,513 to 2,542 s each on 4 vCPUs (AMD EPYC).", "r²SCAN relaxation of the glass in the DFT code, 6 runs (100 atoms): 186 to 622 s each on 16 vCPUs (AMD EPYC, Intel Xeon).", "levels of the glass in the DFT code, once with HSE06 and twice with dielectric-dependent PBE0, 6 runs (100 atoms): 403 to 623 s each on 16 vCPUs (AMD EPYC).", "melt and quench of the insulator on the channel with PET-MAD, 10 runs (275 atoms): 1,389 to 2,913 s each on 16 vCPUs (AMD EPYC).", "r²SCAN relaxation of the stack in the DFT code, 10 runs (371 atoms): 199 to 428 s each on 16 vCPUs (AMD EPYC, Intel Xeon)."]}